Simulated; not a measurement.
{"material": "amorphous Si₃₈B₃₄Al₂₈ oxide", "nominal_atomic_percent": {"Al": 10.41, "B": 12.64, "O": 62.83, "Si": 14.13}, "how_its_cells_were_made": "The learned potential PET-MAD-S 1.6 cooled 6 melts of about 100 atoms (starting temperature 4200 to 4500 K) at 120 K/ps, with its pressure corrected to DFT's, to 45% of their starting temperature, and then to 300 K in a few ps. VASP, in r²SCAN+rVV10 without spin, then relaxed each glass's atoms and volume at 0 K. Springs kept the hot anions from pairing. So fast a quench leaves more disorder than a real glass has, and the composition may really crystallise or unmix.", "cell": "Number 4 of 6. One cell's values scatter about the glass's.", "atoms_in_the_cell": {"Al": 11, "B": 13, "O": 64, "Si": 14}, "structure": {"method": "A learned potential's quench, last relaxed in r²SCAN+rVV10 by our DFT code.", "cubic_cell_side_angstrom": 11.126, "positions_angstrom": {"Al": [[10.21, 7.68, 7.93], [6.74, 6.59, 8.62], [4.92, 0.78, 10.3], [4.95, 9.3, 0.09], [7.43, 5.0, 11.12], [2.56, 3.41, 5.94], [1.17, 1.15, 1.65], [4.57, 6.18, 10.77], [0.36, 5.96, 5.28], [7.45, 2.1, 4.8], [5.68, 2.79, 1.87]], "B": [[10.78, 9.88, 1.78], [1.51, 9.41, 7.73], [9.1, 6.72, 10.0], [9.5, 5.61, 3.88], [8.53, 9.86, 7.25], [7.44, 4.28, 2.87], [5.67, 0.31, 6.42], [4.48, 6.58, 2.5], [6.57, 2.61, 10.09], [10.67, 8.27, 0.01], [7.0, 1.81, 7.79], [1.21, 6.65, 11.09], [8.35, 10.67, 4.91]], "O": [[9.21, 8.75, 7.05], [2.89, 3.38, 4.25], [6.27, 6.07, 10.31], [5.85, 5.6, 7.54], [0.29, 7.36, 0.68], [5.57, 10.64, 7.5], [7.9, 0.58, 4.16], [2.72, 9.29, 8.44], [4.05, 3.39, 1.91], [3.46, 7.08, 3.26], [10.25, 3.64, 7.71], [8.54, 6.57, 8.75], [1.61, 7.11, 5.08], [8.13, 10.73, 6.27], [3.74, 8.76, 5.31], [5.9, 8.7, 1.35], [3.51, 1.08, 9.43], [7.42, 3.6, 10.09], [8.98, 9.58, 4.45], [1.27, 2.85, 2.11], [8.72, 2.93, 5.6], [10.69, 6.17, 7.01], [10.47, 9.53, 0.43], [7.98, 10.18, 8.51], [8.85, 6.0, 11.09], [6.14, 8.99, 4.05], [10.56, 1.25, 6.64], [8.3, 1.99, 7.93], [5.81, 6.65, 2.94], [6.22, 1.81, 8.96], [8.36, 5.16, 3.26], [4.21, 6.14, 1.28], [0.64, 8.4, 7.89], [3.49, 6.76, 8.01], [6.82, 3.22, 3.54], [8.08, 8.02, 2.54], [4.01, 10.08, 3.1], [9.65, 6.98, 4.29], [1.81, 7.32, 10.06], [10.63, 8.84, 2.67], [0.02, 11.1, 2.17], [5.83, 2.13, 0.04], [2.02, 1.85, 6.42], [3.65, 4.98, 9.96], [1.14, 4.53, 6.18], [4.12, 6.2, 5.59], [1.28, 10.48, 6.92], [5.79, 10.32, 10.0], [6.92, 4.24, 1.55], [0.93, 1.18, 8.75], [1.97, 2.97, 10.35], [10.04, 7.78, 9.93], [4.26, 10.88, 0.64], [5.5, 1.15, 2.49], [10.57, 4.9, 4.21], [2.86, 1.14, 2.53], [6.23, 8.23, 8.43], [6.37, 1.57, 6.51], [4.19, 7.97, 10.29], [5.12, 11.11, 5.24], [1.58, 0.6, 0.09], [1.16, 4.91, 8.83], [3.69, 4.13, 7.05], [1.42, 5.34, 0.21]], "Si": [[6.49, 8.1, 2.72], [2.12, 4.52, 10.1], [0.97, 0.92, 7.15], [2.02, 1.41, 9.92], [4.74, 9.7, 4.49], [4.3, 5.61, 7.1], [2.76, 2.9, 2.74], [9.51, 2.45, 6.9], [6.42, 9.78, 8.58], [0.26, 4.75, 7.54], [4.21, 0.27, 2.21], [9.34, 8.38, 3.49], [2.99, 7.83, 9.09], [3.18, 7.27, 4.84]]}}, "density": {"method": "The volume that VASP's r²SCAN+rVV10 gave after the learned potential's quench.", "known_error": "It was 4% from the measured density (root mean square) in 45 oxide glasses and dense films.", "g_per_cm3": 2.24}, "thermal_conductivity": {"method": "Calculated by the harmonic theory of Allen and Feldman, in r²SCAN+rVV10 without spin, by our plane-wave PAW DFT code. That relaxed the cell's atoms again at its volume, to 0.003 eV/Å, and found its force constants by perturbation theory, at 500 eV and Γ. They were interpolated to 4×4×4 wavevectors, with the long-ranged forces of the Born charges. A mode's diffusivity sums its couplings to the others by the heat flux, and we gave that sum's delta function a Gaussian's standard deviation of 1.6 meV, which is four spacings of the lower half of the modes. The modes have Bose–Einstein statistics, and the structure is frozen at every temperature. Anharmonicity, the long free paths of sound waves, any electrons' heat and a film's interfaces are left out.", "known_error": "It usually reads low, and it failed its check on films. For about 55 bulk oxide glasses at room temperature, it gave a median 0.8 of the measured value, and 0.65 to 1.1 for eight in ten. About a quarter of those were measured as diffusivities, which we multiplied by our own heat capacities. For 19 oxide and nitride films the median was 0.8 too, but that range was 0.5 to 1.6, and it predicted the changes between one laboratory's films no better than assuming none. In–Zn and In–Ga–Zn oxides read 0.45 to 0.75, and no oxide of Hf or Zr could be checked. Other temperatures are nearly unchecked, and the cold values can be much lower still, as Si₃N₄'s was at 100 K.", "at_300_k_w_per_m_k": 0.778, "along_x_y_and_z_at_300_k_w_per_m_k": [0.713, 0.841, 0.779], "by_temperature_w_per_m_k": {"100 K": 0.382, "150 K": 0.53, "200 K": 0.638, "250 K": 0.718, "300 K": 0.778, "400 K": 0.862, "500 K": 0.916, "600 K": 0.951}}, "dielectric_response": {"method": "Perturbation theory in r²SCAN+rVV10 by our DFT code, on a shifted 2×2×2 mesh, with the ions' part from the harmonic modes at Γ. One soft mode can dominate that part in a cell.", "known_error": "These weren't themselves checked against measurements. In 356 oxide cells both constants were a median 2% above those of a method in VASP, whose static constant erred by about 25% against measured oxides. That one was 1.6 to 1.8 times too high for five of nine films with much La or Zr, and only 0.4 to 0.6 of the four highest measured constants, those of Nb₂O₅, SrTa₂O₆, LaLuO₃ and a bismuth borate.", "electronic_dielectric_constant": 2.24, "static_dielectric_constant": 4.53, "mean_born_charges_e": {"Al": 2.72, "B": 2.15, "O": -1.59, "Si": 3.15}}, "run_times": ["r²SCAN+rVV10 relaxation, perturbation theory with a field and Allen–Feldman sums in our DFT code (102 atoms): 398 s on 16 vCPUs (AMD EPYC)."]}